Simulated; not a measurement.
{"formula": "NaB3H8", "space_group": "Pmmn", "property": "refractive index and optical absorption", "method": {"name": "r²SCAN+rVV10 by independent particles, moved to HSE06's gap, without excitons, local fields, phonons or spin–orbit coupling", "program": "dft", "known_error": "In our tests on 54 crystals with direct gaps over 1.2 eV, it missed the refractive index measured below the gap by 3% on average, while Abbe numbers were about a quarter too high, and absorption near the edge was often only half the measured."}, "notes": ["Local fields would lower the index and the absorption most for light polarised perpendicular to its layers. In our tests on four layered semiconductors, that index less the one within the layers was 0.2 to 0.6 too high, so a large birefringence may be half the real one, and a small one many times too small or of the wrong sign.", "The onsets share the error of HSE06's gap. In our tests on 19 crystals other than halides to which it gave over 6 eV, HSE06 missed the measured gap, mostly an edge of absorption, by 0.65 eV on average, and was usually too narrow.", "The remaining notes are on the crystal's structure and ground state.", "The gap in r²SCAN+rVV10 is typically 20 to 30% too narrow, by our tests."], "values": {"refractive_index_at_long_wavelengths": 1.63, "electronic_permittivity": 2.65, "refractive_index_at_589_nm": 1.65, "refractive_index_at_589_nm_by_polarisation": {"along a": 1.6, "along b": 1.68, "along c": 1.67}, "birefringence_at_long_wavelengths": 0.072, "birefringence_at_589_nm": 0.077, "abbe_number": 48, "onset_of_direct_absorption_at_1_per_μm_eV": 6.75, "onset_above_band_gap_eV": 0.64, "onset_of_direct_absorption_at_10_per_μm_eV": 7.88, "direct_absorption_at_589_nm_per_μm": 0, "efficiency_of_an_ideal_solar_cell_0.5_μm_thick_by_direct_absorption_percent": 0.0}, "structure": {"origin_choice": 2, "cell": {"a": 4.572, "b": 7.515, "c": 5.896}, "sites": [["Na", "2a", 0.25, 0.25, 0.0505], ["B", "2b", 0.25, 0.75, 0.5152], ["B", "4e", 0.25, 0.6317, 0.2528], ["H", "4e", 0.25, 0.5668, 0.4507], ["H", "4f", 0.5267, 0.25, 0.3783], ["H", "8g", 0.0278, 0.5673, 0.1789]], "relaxed_in": "r²SCAN+rVV10", "starting_structure": "a calculated one from the Materials Project"}, "ground_state": {"method": "r²SCAN+rVV10", "program": "dft", "energy_above_hull_meV_per_atom": 62, "magnetic_order": "none"}, "notes_on_the_results": {"notes": ["Every transition is moved up by 0.98 eV, which makes the least direct gap 6.21 eV, as in HSE06. The band gap in HSE06 is 6.12 eV, and without phonons nothing is absorbed between the two.", "The transition across r²SCAN+rVV10's least direct gap, at Γ, is forbidden or nearly so: its Kane energy 2|p|²/m is under 0.01 eV. The first transition at that point whose mean Kane energy is 1 eV or more lies 2.39 eV higher.", "Direct absorption that is under 1 per μm, but can still matter in a thick piece, begins at the least direct gap of 6.21 eV.", "Some polarisation reaches 1 per μm at 6.66 eV, and at 7.76 eV all of them do, a spread of 1.10 eV. By axis, it is first reached at 7.76 eV along a, 7.52 eV along b and 6.66 eV along c.", "Up to 13 eV, the mean ε₂, smoothed by 0.1 eV, has a peak of 6.0 at 10.1 eV.", "The remaining notes are on the crystal's structure and ground state.", "Another structure of this formula, a measured one (COD 4337144) in space group Pmn2_1, lies 6 meV per atom below the crystal."]}, "run_times": {"this_property": ["HSE06 single point with band energies (24 atoms, 36 k-points, bands at 8 k-points): 8 s on 16 vCPUs (AMD EPYC).", "r²SCAN+rVV10 single point with independent-particle optics (24 atoms, 80 k-points, 40-point k-mesh for the optics, 80 bands, k·p interpolation between the k-points): 34 s on 4 vCPUs (AMD EPYC).", "r²SCAN+rVV10 single point with independent-particle optics (24 atoms, 80 k-points, 1 k-point for the optics, 38 empty bands): 15 s on 4 vCPUs (AMD EPYC).", "Together these used 5.4 vCPU-minutes."]}}